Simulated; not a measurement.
{"formula": "Zr4O", "space_group": "Cmce", "property": "Bader charges", "method": {"name": "r²SCAN, with Bader's analysis of the density", "program": "our DFT code", "known_error": "In our tests on over 100 crystals, our DFT code's and VASP's mean charges of an element differed by 0.01 e in the median, and by about 0.3 e at most, in perchlorates, where our DFT code's match a calculation with all the electrons."}, "notes": ["Sites are numbered by element in the order of the structure's list, and are given only where an element's atoms differ by 0.05 e or more.", "A Bader charge is not an oxidation state: in a salt it's usually smaller, and in an alloy it also counts how the atoms share the space.", "Our own script averages the atoms' charges, and gives any maximum of the density on a bond between two like atoms of a non-metal or metalloid to those atoms.", "Electrons between the atoms, as in an electride, count as an atom's unless the density has a maximum there."], "values": {"mean_charges_e": {"Zr": 0.37, "O": -1.49}, "charges_of_unlike_sites_e": {"Zr1": 0.57, "Zr2": 0.18}, "mean_basin_volumes_Å3": {"Zr": 21.4, "O": 10.3}}, "structure": {"cell": {"a": 6.505, "b": 11.406, "c": 5.172}, "sites": [["Zr", "8e", 0.25, 0.078, 0.25], ["Zr", "8f", 0, 0.1671, 0.7507], ["O", "4a", 0, 0, 0]], "relaxed_in": "r²SCAN", "starting_structure": "a calculated one from the Alexandria database"}, "ground_state": {"method": "r²SCAN", "program": "our DFT code", "energy_above_hull_meV_per_atom": 13, "magnetic_order": "none"}, "notes_on_the_results": {"notes": ["The remaining notes are on the crystal's structure and ground state.", "Another structure of this formula, one from the Materials Project in space group R-3, lies 13 meV per atom below the crystal."]}, "run_times": {"this_property": ["Our DFT code, r²SCAN single point with Bader charges (10 atoms, 504 k-points): 40 s on 4 vCPUs (AMD EPYC)."]}}